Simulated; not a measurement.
{"formula": "AgCu3O2", "space_group": "R-3m", "property": "point defect", "of": {"defect": "N on O's site"}, "method": {"name": "r²SCAN supercell at one k-point, searched from several starting structures in PBEsol, corrected for its size, and set against HSE06's band edges", "program": "VASP 6.6.1, with our DFT code for the band edges and the permittivity, and pydefect 0.10.1 for the correction", "known_error": "Twenty-four acceptors' levels were 0.26 eV from measured ones on average, and mostly too deep; formation energies were 0.5 eV off for Schottky and Frenkel pairs, nearly all in halides, and a like calculation of neutral oxygen vacancies was 0.8 eV off."}, "notes": ["Charges from +3 to −1 were calculated, in a supercell of 54 atoms whose images lie 9.8 Å apart. There, at one mean-value k-point, away from Γ, VASP relaxed 14 defect structures with PBEsol, and then, with r²SCAN, the best at each charge that the defect held. A relaxation stops, often at its first step in the second functional, once it is predicted to gain under 4 meV more in the first or 8 meV in the second, and that gain is counted. One that runs out of steps may have up to 50 meV left. The size correction (after Kumagai and Oba) uses a static permittivity of 7.6 to 10.5 by axis.", "Only the nearest neighbours are listed, so longer bonds may be left out.", "The remaining notes are on the crystal's structure and ground state.", "r²SCAN binds monovalent Cu in oxides too weakly against divalent Cu and the metal, by about 0.1 eV for each Cu atom in our test against measurement. So it makes Cu₂O unstable against CuO and Cu, though the real one is stable.", "r²SCAN puts Cu's and Ag's filled d levels too high, so such a compound's gap is typically 0.8 to 1.5 eV too narrow, and can close."], "caution": "Some of these results are doubtful; see the notes after them.", "structure": {"cell": {"a": 5.671, "c": 9.123}, "sites": [["Ag", "3a", 0, 0, 0], ["Cu", "9e", 0.5, 0, 0], ["O", "6c", 0, 0, 0.2457]], "relaxed_in": "r²SCAN", "starting_structure": "a calculated one from the Open Quantum Materials Database"}, "values": {"host_band_gap_eV": 1.95, "stable_charges": [0, -1], "further_charges_may_be_stable": true, "transition_levels": [{"charges": "0/-1", "above_valence_band_eV": null, "below_conduction_band_eV": null}], "formation_energy_with_fermi_level_at_valence_band_top_eV": {"0": null, "-1": 3.36}, "formation_energy_with_fermi_level_in_mid_gap_eV": null, "growth_for_these_energies": {"favours_the_defect": "most", "chemical_potentials_from_elements_at_0_K_eV": {"N": -1.03, "O": -1.54}, "in_equilibrium_with": ["the phases into which the crystal would decompose, in its place", "elemental Cu", "N₂ gas at 1000 K and 1 bar", "solid CuO from the Materials Project"]}, "unpaired_electrons": {"0": 1, "-1": 0}}, "ground_state": {"method": "r²SCAN", "program": "our DFT code", "energy_above_hull_meV_per_atom": 77, "magnetic_order": "none"}, "notes_on_the_results": {"notes": ["Aligned by the mean electrostatic potential, HSE06's valence-band top lies 0.75 eV below r²SCAN's, and its conduction-band bottom 0.30 eV above r²SCAN's, whose gap is 0.91 eV with the supercell's settings. Unless it is said below, a deep level stays put while those edges move, so its depth changes by that edge's shift.", "It isn't clear whether one of its orbitals shifts with a band edge from r²SCAN to HSE06, which leaves its acceptor level (between 0.25 and 1.00 eV above the valence-band top) unsettled.", "At a charge of −1, it has 3 Cu at 1.81 Å and 1 Ag at 2.10 Å, where O had 3 Cu at 1.82 Å and 1 Ag at 2.24 Å. At a charge of 0, with one unpaired electron and 50% of the atoms' spin on one N, one Ag and three Cu, it has 3 Cu at 1.80 Å and 1 Ag at 2.09 Å, where O had 3 Cu at 1.82 Å and 1 Ag at 2.24 Å.", "These energies put the crystal 77 meV per atom above its competing phases of other formulas, so it is taken as level with them, which narrows the chemical potentials' range or fixes them.", "At a charge of −1 the defect can capture a hole from the valence-band top, which frees 1.00 eV. Its luminescence isn't settled, since its level (0/−1) turns on whether one of its orbitals moves with a band edge, which is in doubt, so these numbers are only for information. The atoms then move, by 2.0 amu^½ Å in mass-weighted distance, and give 0.09 eV to phonons, so the emission peaks at 0.91 eV. Of that relaxation, 0.03 eV is the correction for the cell's size, mostly for the ions' polarisation beyond it. The motion and its forces are only those within the cell. They relax too little within the cell for the phonons' energy to be told from noise, but by a classical estimate the band is 0.16 eV wide at half its height at 300 K. As it came, that energy is 17 meV, for a Huang–Rhys factor of 5.4, which is only for information. The two states' parabolas cross 2.2 eV up, which is the classical barrier to capture without light. Any error in HSE06's gap passes into these energies.", "These numbers aren't settled, and are only for information. With the Fermi level at the valence-band top, the formation energy came out at 3.27 eV at a charge of +1 and 2.36 eV at 0. Counted from the valence-band top, the runs put the level (0/−1) at 1.00 eV. In mid-gap the formation energy came out at 2.36 eV.", "N₂ and O₂ are taken as no richer than at 1000 K and 1 bar, and all else is at 0 K. No growth is in equilibrium with so unstable a crystal. Its own atoms' chemical potentials are on average 0.08 eV higher than those that are used, and one element's may be many times that, which would shift the formation energies, but not the levels.", "The remaining notes are on the crystal's structure and ground state.", "The crystal's relaxation moved far from the starting structure."]}, "run_times": {"this_property": ["Our DFT code, r²SCAN single point (6 atoms, 5×5×5 k-mesh): 5 s on 4 vCPUs (Intel Xeon).", "Our DFT code, HSE06 single point with band energies (6 atoms, 175 k-points, bands at 4 k-points): 43 s on 16 vCPUs (AMD EPYC).", "Our DFT code, r²SCAN single point with band energies (6 atoms, 200 k-points, bands at 4 k-points): 5 s on 4 vCPUs (Intel Xeon).", "Our DFT code, r²SCAN DFPT Γ-point phonons, permittivity and Born charges with their ground state (6 atoms, 7×7×7 k-mesh, further k-points of its own for the field's response): 22 s on 16 vCPUs (AMD EPYC).", "pydefect, finite-size charge corrections, 15 runs: 1 to 3 s each on 4 vCPUs (AMD EPYC), summing to 30 s.", "Its runs, timed or not, include those on the perfect crystal, and any on an element, but not those behind its hull of competing phases."]}}